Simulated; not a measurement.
{"formula": "Y3NiZn3Ge2", "space_group": "P-62m", "property": "orbital make-up of the electronic states", "method": {"name": "r²SCAN, with Löwdin's projections of the states", "program": "our DFT code", "known_error": "In our tests on 61 crystals, our DFT code and VASP agreed within 0.05 eV on a centre and 1 point on a share nine times in ten, but another choice of orbitals often changes a share by 10 to 60% of itself, and typically moves a centre by 0.1 eV, or by 0.3 for an early metal's d and 0.7 for a metal's p."}, "notes": ["Our DFT code projects the states on free atoms' orbitals, made orthogonal by Löwdin's method, and our own script averages over energy, so counts and shares are approximate.", "A shell's centre is the mean energy of the middle 80% of its filled states, over all its element's atoms, and its marks are the means around their 10% and 90% points. Its count includes its share of the bonds, so a formally empty shell has one too.", "In our tests against measurement (in arXiv:1505.05245 and arXiv:2007.11150), r²SCAN put the d states of Zn and Cd 1.6 to 3.2 eV too high.", "Energies are from the Fermi level, and states are counted down to −12 eV, or −17 for Y 4d, Zn 3d, Ge 4s and Ge 4p. A shell may have gaps between its marks, so its centre is a mean and needn't be a level. Weight in a distant band can pull a mark far out, and the centre too.", "Densities of states are of both spins, and are converged to about 5%, except beside narrow peaks and in dips. Those at the Fermi level are averaged over about 0.1 eV, so beside a steep edge they take in its tail.", "The rest of the states lies in shells that aren't named, such as most elements' outer s, or in no orbital, as between the atoms. Most metals' empty p shells aren't projected on, so their neighbours' counts and shares take in part of that weight.", "The d shell of Y is wide enough to take in part of the neighbours' states, so its weight in the filled states and at the Fermi level can be too high."], "values": {"filled_shells": {"Y 4d": {"electrons_per_atom": 2.3, "centre_eV": -2.26, "lower_mark_eV": -6.8, "upper_mark_eV": -0.4}, "Ni 3d": {"electrons_per_atom": 8.9, "centre_eV": -1.62, "lower_mark_eV": -2.3, "upper_mark_eV": -1.0}, "Zn 3d": {"electrons_per_atom": 9.9, "centre_eV": -7.21, "lower_mark_eV": -7.6, "upper_mark_eV": -7.0}, "Ge 4s": {"electrons_per_atom": 1.4, "centre_eV": -8.73, "lower_mark_eV": -9.7, "upper_mark_eV": -5.0}, "Ge 4p": {"electrons_per_atom": 3.5, "centre_eV": -2.45, "lower_mark_eV": -5.1, "upper_mark_eV": -0.9}}, "states_at_the_fermi_level_per_eV_per_atom": 0.36, "mean_states_per_eV_per_atom_in_ranges_from_the_fermi_level": {"−1.5 to 0 eV": 0.74, "−0.3 to 0 eV": 0.46, "0 to 0.3 eV": 0.3, "0 to 1.5 eV": 0.36}, "shares_at_the_fermi_level_percent": {"Y 4d": 50, "Ge 4p": 13, "Ni 3d": 9, "Zn 3d": 1, "the rest": 27}, "states_at_the_fermi_level_per_eV_per_atom_of_its_element": {"Y 4d": 0.55, "Ni 3d": 0.29, "Zn 3d": 0.011, "Ge 4s": 0.005, "Ge 4p": 0.21}}, "structure": {"cell": {"a": 6.829, "c": 4.211}, "sites": [["Y", "3f", 0.403, 0, 0], ["Ni", "1a", 0, 0, 0], ["Zn", "3g", 0.7729, 0, 0.5], ["Ge", "2d", "1/3", "2/3", 0.5]], "relaxed_in": "r²SCAN", "starting_structure": "a calculated one, made by putting other elements into a structure from the Materials Project or the Crystallography Open Database and relaxing it with the learned potential PET-OMat"}, "ground_state": {"method": "r²SCAN", "program": "our DFT code", "energy_above_hull_meV_per_atom": 0, "magnetic_order": "none"}, "notes_on_the_results": {"notes": ["Within 1.5 eV of the Fermi level the density of states, per eV and atom and averaged over about 0.1 eV, is highest (1.67) at −1.40 eV. It stays above half of that from −2.08 to −1.07 eV, which reaches beyond those 1.5 eV. Within 1.5 eV of the Fermi level it is lowest (0.25) at +0.65 eV."]}, "run_times": {"this_property": ["Our DFT code, r²SCAN single point with density of states (9 atoms, 324 k-points, 1,936-point k-mesh for the density of states): 22 s on 16 vCPUs (AMD EPYC)."]}}